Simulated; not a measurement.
{"formula": "SrAu9Al3", "space_group": "C2/m", "property": "electric field gradients and quadrupole couplings", "method": {"name": "r²SCAN", "program": "dft", "known_error": "These runs use's own PAW data, which differ from the ground state's."}, "notes": ["The gradients are for atoms at rest. Vzz is the tensor's principal value of largest size. A coupling is the size of eQVzz/h, for the isotope's tabulated quadrupole moment Q (Stone, IAEA, INDC(NDS)-0833, 2021). A site's number counts its element's sites in the structure's order.", "Spin–orbit coupling is left out, which can move the gradients at and beside Au. In our tests it moved some heavy elements' by next to nothing, and Bi's in Bi₂Se₃ by over half."], "caution": "Some of these results are doubtful; see the notes after them.", "structure": {"cell": {"a": 5.441, "b": 13.643, "c": 6.754, "beta": 108.21}, "sites": [["Sr", "2a", 0, 0, 0], ["Au", "2c", 0, 0, 0.5], ["Au", "8j", 0.0754, 0.3889, 0.2196], ["Au", "8j", 0.1277, 0.177, 0.327], ["Al", "2d", 0, 0.5, 0.5], ["Al", "4e", 0.25, 0.25, 0]], "relaxed_in": "r²SCAN", "starting_structure": "a guess, made by putting other elements into another crystal's structure, and relaxing or resizing it with learned potentials"}, "values": {"sites": {"Sr": {"Vzz_1e21_V_per_m2": 1.91, "asymmetry": 0.41, "isotope": "87Sr", "quadrupole_coupling_size_MHz": 14.1, "highest_NQR_line_MHz": 2.32}, "Au1": {"Vzz_1e21_V_per_m2": 19.8, "asymmetry": 0.3, "Vzz_axis": "at 58° to its shortest bond (to Al)", "isotope": "197Au", "quadrupole_coupling_size_MHz": 262, "highest_NQR_line_MHz": 133}, "Au2": {"Vzz_1e21_V_per_m2": -7.7, "asymmetry": 0.3, "Vzz_axis": "at 30° to its shortest bond (to Al)", "isotope": "197Au", "quadrupole_coupling_size_MHz": 102, "highest_NQR_line_MHz": 51.7}, "Au3": {"Vzz_1e21_V_per_m2": 9.63, "asymmetry": 0.73, "Vzz_axis": "at 63° to its shortest bond (to Al)", "isotope": "197Au", "quadrupole_coupling_size_MHz": 127, "highest_NQR_line_MHz": 69.1}, "Al1": {"Vzz_1e21_V_per_m2": -3.16, "asymmetry": 0.24, "isotope": "27Al", "quadrupole_coupling_size_MHz": 11.2, "highest_NQR_line_MHz": 3.33}, "Al2": {"Vzz_1e21_V_per_m2": -0.37, "asymmetry": 0.66, "isotope": "27Al", "quadrupole_coupling_size_MHz": 1.32, "highest_NQR_line_MHz": 0.368}}}, "ground_state": {"method": "r²SCAN", "program": "dft", "energy_above_hull_meV_per_atom": 7, "magnetic_order": "none"}, "notes_on_the_results": {"notes": ["At Au2, a coarser mesh of k-points changes the gradient by 6%.", "By Löwdin's projections in the DFT code, Au1's d orbitals hold 9.70 electrons, and dxy + dx²−y² − (dxz + dyz)/2 − dz² is −0.01, with z along the axis of Vzz; Au2's d orbitals hold 9.68 electrons, and dxy + dx²−y² − (dxz + dyz)/2 − dz² is +0.06, with z along the axis of Vzz; Au3's d orbitals hold 9.71 electrons, and dxy + dx²−y² − (dxz + dyz)/2 − dz² is −0.03, with z along the axis of Vzz. These counts move charge from anions to cations, so they compare only between sites with like neighbours, and to about 0.03 electron. A positive imbalance makes Vzz more positive, but uneven p orbitals, which aren't counted, often outweigh it.", "The gradient at Au1, Au2 and Au3 is less sure than the known error says. Those of linear gold(I) were 11 to 38% too small, and those of square-planar gold(III) up to 1.9 mm/s off, most of all where the measured one is near zero.", "At Sr, Al1 and Al2, a coarser mesh of k-points may change the gradient by up to a quarter, or by 0.04 × 10²¹ V/m² where it is small."]}, "run_times": {"this_property": ["r²SCAN single point with electric field gradients (13 atoms, 864 k-points): 64 s on 16 vCPUs (Intel Xeon).", "r²SCAN single point with electric field gradients on a coarser k-mesh as a check (13 atoms, 420 k-points): 2.0 min on 4 vCPUs (Intel Xeon).", "r²SCAN single point (13 atoms, 420 k-points): 20 s on 16 vCPUs (AMD EPYC).", "Together these used 31 vCPU-minutes."]}}